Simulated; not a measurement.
{"formula": "Fe", "space_group": "Im-3m", "property": "relaxed structure and ground state", "method": {"name": "r²SCAN+D4", "program": "dft", "in_general": "The crystal is relaxed with density functional theory in a plane-wave PAW code, using r²SCAN+D4, with spin. That is r²SCAN, a meta-GGA functional, with the D4 correction for dispersion forces. DFT starts from a learned potential's guess (PET-MAD or PET-OMat) where that lies near the starting structure, and from the starting structure too where the guess goes far. A few collinear magnetic orders are tried wherever a moment survives, and the relaxation keeps the starting symmetry unless such an order lowers it. All this is at 0 K, for perfectly ordered crystals, without zero-point energy, spin–orbit coupling or a Hubbard U. D4 adds an attraction between pairs of atoms, whose strength goes by their elements, their numbers of neighbours and their estimated charges, and a term for triples. For many elements the pairs' strength can change abruptly with the number of neighbours, which put steps of up to 40 meV per atom in the energies of their measured crystals as we scaled the cells. Such steps turned up with Be, Na, Mg, K, Ca, Cr, Mn, Fe, Co, Ni, Rb, Sr, Tc, Ru, Pd, In, Sn, Cs, Ba, Eu, Re, Os, Tl and Pb, though seldom with some of them. Smaller ones, of up to about 7 meV per atom, also turned up with some of the other elements, most often Mo and W.", "caveats": ["In our tests, without D4, r²SCAN made most magnetic metals' net moments too large, a few by over half. A weak moment can be several times too large, and even a large one may not be real."]}, "notes": ["In our tests, without D4, r²SCAN made most magnetic metals' net moments too large, a few by over half. A weak moment can be several times too large, and even a large one may not be real.", "The dispersion term of r²SCAN+D4 can change abruptly with an atom's number of neighbours. As we scaled measured crystals' cells, this put steps of up to 39 meV per atom in the energies of some with Fe. We didn't check this crystal or its elements' references for such a step. One could make its cell and energy wrong."], "values": {"volume_Å3_per_atom": 11.69, "density_g_per_cm3": 7.93, "formation_energy_eV_per_atom": 0.0, "band_gap_eV": 0.0, "magnetic_order": "ferromagnetic", "net_spin_moment_μB_per_formula_unit": 2.65, "largest_atomic_spin_moment_μB": 2.8}, "structure": {"cell": {"a": 2.86}, "sites": [["Fe", "2a", 0, 0, 0]], "relaxed_in": "r²SCAN+D4", "starting_structure": "a measured one from the Crystallography Open Database", "before_relaxation": {"space_group": "Im-3m", "cell": {"a": 2.865}, "sites": [["Fe", "2a", 0, 0, 0]]}}, "measured": ["Measured at 298 K: a = 2.865 Å (Zhang and Guyot, Physics and Chemistry of Minerals, 1999; COD 9006587). The relaxed volume is 0.5% smaller."], "notes_on_the_results": {"notes": ["Relaxed Fe: space group Im-3m, 1 atom in the primitive cell, 11.69 Å³ per atom, 7.93 g/cm³", "Neighbours: Fe has 14 Fe (8 at 2.48 and 6 at 2.86 Å).", "Formation energy: 0.000 eV per atom, from ferromagnetic bcc Fe (space group Im-3m).", "Magnetism: ferromagnetic, with a net moment of 2.65 μB per formula unit (μ₀M = 2.638 T). The moments within atomic spheres, whose radii are about 0.4 of each atom's shortest bond and so grow with it, are Fe 2.80 μB.", "This is the lowest state found from seven collinear starts. On the structure relaxed from parallel spins, rougher runs with fewer k-points give the states these energies in meV per Fe, by the share of Fe–Fe pairs that are opposed: parallel, 0; 1/4 at 2.48 Å and 1/3 at 2.86 Å, +157; half at 2.48 Å and 1/3 at 2.86 Å, +266; half at 2.48 Å and all at 2.86 Å, +342; half at 2.48 Å and 2/3 at 2.86 Å, +364; all at 2.48 Å and none at 2.86 Å, +734. One opposed order ends in a cell of another shape, which differs from this one by a strain of up to 19%, and lies 322 meV per Fe above this state. That isn't a coupling of the spins, so the list's differences are counted instead. An order that turns over less often, as with two layers up and two down, or unevenly, as with one spin in four, lies closer to parallel spins, at +140 meV per Fe with the full k-points, but isn't counted as the best other state. The list leaves out the state without moments, which lies at +1223.", "Band gap (r²SCAN+D4): none, so it is a metal. The density of states at the Fermi level, averaged over about 0.1 eV, is 0.72 per eV per atom. Its spin polarisation is 65%, in favour of the minority spin."]}, "run_times": {"this_calculation": ["r²SCAN+D4 single point, 11 runs: from 1 s (1 atom, 17×17×17 k-mesh, light settings) to 18 s (4 atoms, 2,000 k-points, spin-polarised, light settings) on 4 vCPUs, summing to 71 s.", "r²SCAN+D4 relaxation, 2 runs (1 atom, spin-polarised): 22 s (20×20×20 k-mesh, 7 steps) and 28 s (27×27×27 k-mesh, 4 steps) on 4 vCPUs (Intel Xeon).", "r²SCAN+D4 relaxation, 5 runs (spin-polarised): from 28 s (2 atoms, 3,872 k-points, 9 steps) to 79 s (4 atoms, 4,840 k-points, 8 steps) on 16 vCPUs (AMD EPYC), summing to 3.9 min.", "r²SCAN+D4 single point with band energies (1 atom, 27×27×27 k-mesh, bands at 514 k-points, spin-polarised): 7 s on 4 vCPUs (AMD EPYC).", "Together these used 71 vCPU-minutes."]}}